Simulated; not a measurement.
{"formula": "EuYbSn", "space_group": "P6_3/mmc", "property": "band gap", "method": {"name": "HSE06, without phonons or spin–orbit coupling", "program": "dft", "known_error": "In our tests HSE06 closed several narrow gaps, of up to 0.3 eV, and an optical one of 0.75 eV. A zero can also be false where the real crystal has a lower symmetry."}, "notes": ["The remaining notes are on the crystal's structure and ground state.", "r²SCAN puts Eu's filled 4f levels too high, which narrows the gap of a compound of divalent Eu or closes it, and its volume can be 5% too small. r²SCAN binds trivalent Yb too weakly, by about 0.6 eV for each Yb atom beyond its usual error, and divalent YbCl₂ by 0.4, in our tests against measurement. It also puts Yb's filled 4f levels too high, which narrows the gap of a compound of divalent Yb or closes it.", "r²SCAN can choose the wrong magnetic order in a metal."], "caution": "The crystal's structure or ground state is in some doubt; see the notes after the results.", "structure": {"cell": {"a": 5.427, "c": 7.092}, "sites": [["Eu", "2a", 0, 0, 0], ["Yb", "2c", "1/3", "2/3", 0.25], ["Sn", "2d", "1/3", "2/3", 0.75]], "relaxed_in": "r²SCAN", "starting_structure": "a calculated one from the Alexandria database"}, "values": {"band_gap_eV": 0.0}, "ground_state": {"method": "r²SCAN", "program": "dft", "energy_above_hull_meV_per_atom": 0, "band_gap_eV": 0.0, "band_gap_with_spin_orbit_eV": 0.0, "magnetic_order": "ferromagnetic"}, "notes_on_the_results": {"notes": ["Neither spin has a gap at the Fermi level in HSE06.", "The remaining notes are on the crystal's structure and ground state.", "Spin–orbit coupling takes the ground state's density of states at the Fermi level from 0.98 to 2.96 per eV per atom. So large a change may come from a sharp peak, and is then unreliable."]}, "run_times": {"this_property": ["HSE06 single point with band energies, 2 runs (6 atoms, 100 k-points, bands at 5 k-points, spin-polarised): 2.9 to 4.1 min each on 16 vCPUs (Intel Xeon).", "PBEsol+U single point, 2 runs (6 atoms, 18 k-points, spin-polarised): 13 to 14 s each on 4 vCPUs (Intel Xeon).", "PBEsol+U search for the lowest filling of the orbitals (6 atoms, 18 k-points, spin-polarised, light settings): 11 s on 4 vCPUs (Intel Xeon).", "Together these used 1.9 vCPU-hours."]}}